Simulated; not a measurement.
{"material": "amorphous SiO₂/largely crystalline HfO₂ with an oxide layer of 50% Ac and 50% Sn", "family": "dipole layers between amorphous silica and largely crystalline hafnia", "design": {"dopant": "Ac", "codopant": "Sn", "share": 50}, "added_cations_1e14_per_cm2": {"Ac": 3.63, "Sn": 3.63}, "method": "Learned potentials made this structure. NEP89 quenched the two films, and PET-MAD relaxed them, and then, with every mass set to 25 u, melted the middle of the stack at 5000 K, held it at 3200 K for 4.5 ps, cooled it to 1400 K in 9 ps and then to 100 K, and relaxed it. r²SCAN at 500 eV (PAW, Γ point, dipole correction) then relaxed it for up to 12 steps, towards 0.12 eV/Å. Atoms tagged 0 stayed where the potentials put them, and those tagged 2 moved as one body. The undoped stacks' and crystalline oxides' values were calculated beforehand in the DFT code, with the same PAW files. A threshold shift is the vacuum step of a blank, which is the same stack with a layer of HfO₂, less this stack's.", "check_against_measurements": "This method missed its check: for six elements, differences between mean shifts were 0.32 V off, where 0.25 was allowed and predicting no change gives 0.44. That supports a large change's direction, and not its size. The other quantities are unchecked. No measured shift was compared for Ac. No measured shift was compared for Sn.", "limits": "There is no silicon channel, gate metal or fixed charge, and the layer was put at the interface by hand. The potentials have no explicit long-range electrostatics. PET-MAD's energies favour large dipoles more than r²SCAN's do, so it probably exaggerates differences between layers. The slab's free faces can set its gap. The melt's height is fixed by an assumed volume for each oxide, which the added thickness mostly repeats.", "note": "This is one small glass. Its step scatters from glass to glass by 0.6 to 1.2 V, depending on the layer, so only the mean of many is a prediction. A state's shares are as the DFT code divides it among the atoms, and another division would give other shares.", "zero_of_the_shifts": "The blank only adds HfO₂ to HfO₂, which should shift nothing, yet its vacuum step lies 0.26 ± 0.05 V from that of the stack with no layer, for an unknown cause. So the zero of these shifts is unsure by about that much, and those from the blank were mostly more negative than the measured ones.", "threshold_shift_of_all_cells_V": {"mean": -0.503, "standard_error": 0.077, "cells": 111, "mean_from_the_stack_with_no_layer": -0.244}, "r2SCAN": {"vacuum_step_hafnia_less_silica_eV": -1.569, "slab_gap_eV": 2.292, "highest_filled_state_shares": {"Si": 0.0, "O": 0.94, "Hf": 0.02, "Ac": 0.04, "Sn": 0.0}, "lowest_empty_state_shares": {"Si": 0.02, "O": 0.57, "Hf": 0.02, "Ac": 0.02, "Sn": 0.37}, "threshold_shift_V": -0.833, "largest_force_left_eV_per_angstrom": 0.168, "dopants": {"Ac": {"effective_coordination_number": 5.63, "oxygen_bond_angstrom": 2.525, "share_of_its_oxygens_on_Si": 0.32, "share_of_its_oxygens_on_Hf": 0.47}, "Sn": {"effective_coordination_number": 4.04, "oxygen_bond_angstrom": 1.982, "share_of_its_oxygens_on_Si": 0.33, "share_of_its_oxygens_on_Hf": 0.33}}, "Si_O_Si_bridges": 44, "oxygens_on_one_Si": 8, "O_O_bonds": 0}, "structure_from_the_learned_potentials": {"cell_angstrom": [10.5, 10.5, 30.0], "elements": "Si O O O O O Si Si Si O O Si O O O O Si O Si O O Si Si O O O Si O O Si O O Si Si O Si O Si O O Si Si Si O O O O O Si O O O O O O O O O Si O O O Si O Si O Si O O O Si O Hf Hf Hf O O O O O O O O O O O O Hf Hf Hf O O Hf Hf Hf O Hf Hf O Hf Hf O O O O O Hf O O O Hf Hf O Hf O O O Hf O Hf O O O O O O O O Hf O O O O O O Hf Hf Hf O Hf O O O O O O O O O O O Ac Ac Ac Sn O Sn O O Ac Sn O O O Sn O", "tags": "1110001011101001010110000001010001111000110010010101001010110110100101012222112221122111111211222121212111221111211122122111122222122121222111221111111111111111111111", "positions_angstrom": [[8.713, 3.944, 10.961], [8.884, 5.34, 10.131], [3.961, 10.407, 9.831], [1.648, 9.165, 5.865], [3.771, 7.743, 5.487], [7.476, 1.032, 6.128], [2.21, 2.243, 12.914], [8.667, 5.42, 8.541], [6.974, 6.813, 13.634], [8.85, 1.411, 12.643], [5.61, 3.532, 11.491], [5.131, 8.196, 6.274], [8.315, 7.407, 12.862], [7.151, 5.95, 8.421], [3.136, 3.356, 7.43], [5.797, 7.761, 13.005], [9.757, 3.975, 6.519], [10.281, 3.559, 11.106], [4.71, 3.02, 7.402], [6.075, 2.943, 14.077], [1.864, 4.3, 9.62], [0.182, 9.459, 6.481], [2.316, 7.725, 6.183], [6.136, 0.165, 8.15], [9.752, 8.157, 6.144], [8.655, 4.036, 7.707], [6.038, 0.501, 6.59], [0.869, 1.285, 12.915], [9.465, 2.635, 5.714], [1.174, 4.433, 11.096], [4.958, 1.707, 6.464], [1.26, 6.576, 5.764], [10.224, 6.617, 6.329], [3.385, 10.411, 11.371], [2.652, 2.461, 14.443], [6.129, 2.643, 10.228], [8.022, 4.051, 12.414], [5.891, 5.716, 7.432], [1.317, 1.88, 8.732], [0.708, 3.971, 7.236], [5.588, 10.356, 9.638], [6.439, 3.91, 12.852], [0.189, 0.71, 8.891], [9.818, 6.382, 7.9], [7.247, 9.816, 12.628], [0.458, 9.828, 8.057], [9.933, 0.17, 5.765], [6.15, 1.07, 10.564], [9.016, 1.282, 6.481], [2.058, 3.702, 12.219], [6.062, 6.858, 6.258], [10.388, 0.636, 10.444], [9.345, 1.273, 8.102], [4.539, 5.926, 8.324], [3.546, 7.402, 10.194], [2.402, 7.455, 7.793], [0.842, 5.028, 14.906], [9.585, 5.311, 5.59], [10.107, 0.66, 12.051], [1.063, 6.018, 11.409], [4.741, 8.423, 7.845], [4.541, 9.842, 12.368], [8.622, 9.011, 13.053], [5.104, 2.772, 8.947], [5.924, 9.082, 12.077], [5.697, 9.625, 5.768], [1.774, 3.389, 8.301], [7.694, 3.063, 10.031], [5.662, 4.224, 6.832], [6.207, 5.41, 13.408], [3.788, 7.325, 8.6], [6.1, 9.011, 10.436], [4.431, 4.486, 24.073], [7.931, 9.739, 24.091], [6.181, 1.822, 22.976], [7.931, 0.707, 22.699], [0.842, 10.078, 18.772], [2.622, 2.042, 20.763], [6.182, 8.444, 24.46], [4.432, 3.233, 22.488], [7.934, 8.488, 22.506], [6.22, 7.32, 20.882], [6.063, 5.283, 16.96], [6.179, 5.633, 24.506], [6.178, 0.388, 24.512], [10.244, 0.953, 16.05], [2.662, 4.569, 20.51], [2.646, 5.925, 18.926], [4.493, 8.49, 20.391], [6.086, 5.847, 18.936], [4.435, 7.121, 18.901], [4.431, 0.706, 22.691], [9.677, 5.991, 19.128], [0.923, 3.521, 20.401], [4.43, 9.74, 24.088], [0.93, 0.707, 22.692], [0.931, 4.488, 24.079], [7.888, 3.356, 20.332], [4.433, 8.486, 22.505], [6.518, 0.73, 18.264], [7.929, 4.486, 24.077], [0.922, 7.252, 18.901], [2.681, 0.39, 24.509], [6.141, 4.544, 20.44], [6.154, 2.148, 16.87], [4.291, 4.455, 18.65], [2.682, 7.076, 22.986], [9.677, 3.194, 24.452], [9.658, 2.075, 20.911], [6.017, 9.695, 19.792], [4.473, 3.196, 20.3], [1.009, 8.659, 20.321], [9.684, 8.446, 24.462], [7.891, 8.636, 20.333], [2.658, 7.31, 20.837], [7.487, 6.801, 15.189], [7.931, 5.962, 22.693], [9.68, 1.825, 22.98], [9.511, 6.168, 17.045], [9.682, 7.077, 22.987], [2.683, 5.635, 24.506], [0.782, 2.136, 18.902], [9.751, 9.806, 20.8], [9.623, 7.315, 20.77], [0.846, 4.728, 18.677], [2.682, 3.194, 24.444], [0.926, 3.234, 22.494], [9.682, 0.389, 24.513], [2.681, 1.823, 22.975], [7.93, 3.234, 22.491], [4.496, 1.589, 18.963], [9.681, 5.634, 24.506], [0.932, 5.959, 22.692], [2.928, 9.734, 20.043], [0.931, 8.485, 22.505], [9.747, 0.727, 19.388], [0.931, 9.741, 24.087], [6.182, 7.077, 22.985], [6.18, 3.192, 24.446], [2.517, 0.939, 18.935], [9.644, 4.568, 20.61], [8.098, 1.929, 18.847], [4.432, 5.959, 22.688], [2.681, 8.447, 24.459], [7.8, 7.242, 18.835], [8.336, 9.901, 18.756], [3.156, 1.419, 11.868], [6.963, 10.222, 16.643], [8.761, 3.516, 15.758], [2.106, 9.425, 11.51], [2.728, 5.865, 16.85], [8.895, 8.594, 16.665], [0.611, 3.284, 16.382], [7.856, 1.365, 14.874], [1.504, 0.008, 15.44], [8.786, 9.461, 14.571], [7.937, 5.138, 16.409], [8.008, 4.689, 18.659], [2.669, 7.301, 13.667], [4.422, 3.346, 16.163], [1.689, 6.701, 15.319], [9.931, 9.514, 12.268], [6.24, 2.102, 20.872], [0.826, 8.381, 15.9], [2.321, 7.476, 11.76], [2.604, 1.455, 17.008]]}, "structure_after_r2SCAN": {"cell_angstrom": [10.5, 10.5, 30.0], "elements": "Si O O O O O Si Si Si O O Si O O O O Si O Si O O Si Si O O O Si O O Si O O Si Si O Si O Si O O Si Si Si O O O O O Si O O O O O O O O O Si O O O Si O Si O Si O O O Si O Hf Hf Hf O O O O O O O O O O O O Hf Hf Hf O O Hf Hf Hf O Hf Hf O Hf Hf O O O O O Hf O O O Hf Hf O Hf O O O Hf O Hf O O O O O O O O Hf O O O O O O Hf Hf Hf O Hf O O O O O O O O O O O Ac Ac Ac Sn O Sn O O Ac Sn O O O Sn O", "tags": "1110001011101001010110000001010001111000110010010101001010110110100101012222112221122111111211222121212111221111211122122111122222122121222111221111111111111111111111", "positions_angstrom": [[8.664, 3.874, 10.921], [8.858, 5.292, 10.135], [3.929, 10.331, 9.768], [1.648, 9.165, 5.865], [3.771, 7.743, 5.487], [7.476, 1.032, 6.128], [1.993, 1.906, 12.857], [8.667, 5.42, 8.541], [6.851, 6.701, 13.538], [8.836, 1.247, 12.49], [5.554, 3.514, 11.438], [5.131, 8.196, 6.274], [8.188, 7.22, 12.724], [7.151, 5.95, 8.421], [3.136, 3.356, 7.43], [5.677, 7.588, 12.838], [9.757, 3.975, 6.519], [10.218, 3.451, 11.039], [4.71, 3.02, 7.402], [5.96, 2.78, 13.962], [1.903, 4.193, 9.7], [0.182, 9.459, 6.481], [2.316, 7.725, 6.183], [6.136, 0.165, 8.15], [9.752, 8.157, 6.144], [8.655, 4.036, 7.707], [6.038, 0.501, 6.59], [0.797, 0.746, 12.978], [9.465, 2.635, 5.714], [1.124, 4.274, 11.134], [4.958, 1.707, 6.464], [1.26, 6.576, 5.764], [10.224, 6.617, 6.329], [3.314, 10.267, 11.277], [2.304, 1.938, 14.472], [6.099, 2.598, 10.208], [7.967, 3.943, 12.38], [5.891, 5.716, 7.432], [1.317, 1.88, 8.732], [0.708, 3.971, 7.236], [5.566, 10.326, 9.615], [6.385, 3.802, 12.808], [0.189, 0.71, 8.891], [9.818, 6.382, 7.9], [7.142, 9.65, 12.705], [0.458, 9.828, 8.057], [9.933, 0.17, 5.765], [6.077, 1.031, 10.584], [9.016, 1.282, 6.481], [1.812, 3.434, 12.366], [6.062, 6.858, 6.258], [10.519, 0.596, 10.446], [9.345, 1.273, 8.102], [4.539, 5.926, 8.324], [3.598, 7.373, 10.195], [2.402, 7.455, 7.793], [0.664, 5.422, 14.514], [9.585, 5.311, 5.59], [10.012, 0.369, 11.942], [1.077, 5.857, 11.466], [4.741, 8.423, 7.845], [4.468, 9.755, 12.307], [8.55, 8.802, 12.918], [5.104, 2.772, 8.947], [5.842, 8.971, 12.02], [5.697, 9.625, 5.768], [1.774, 3.389, 8.301], [7.661, 2.991, 9.992], [5.662, 4.224, 6.832], [6.133, 5.264, 13.44], [3.788, 7.325, 8.6], [6.087, 8.975, 10.395], [4.408, 4.204, 23.75], [7.908, 9.456, 23.768], [6.157, 1.539, 22.653], [7.908, 0.424, 22.376], [0.798, 9.809, 18.452], [2.624, 1.773, 20.467], [6.159, 8.162, 24.137], [4.409, 2.951, 22.165], [7.911, 8.206, 22.182], [6.182, 7.054, 20.537], [5.952, 5.123, 16.714], [6.155, 5.351, 24.182], [6.154, 0.105, 24.189], [10.196, 0.982, 15.929], [2.629, 4.321, 20.237], [2.616, 5.735, 18.718], [4.466, 8.266, 20.092], [6.04, 5.655, 18.732], [4.392, 6.936, 18.583], [4.408, 0.423, 22.368], [9.636, 5.756, 18.885], [0.916, 3.24, 20.087], [4.407, 9.458, 23.765], [0.907, 0.425, 22.368], [0.907, 4.205, 23.755], [7.853, 3.12, 20.03], [4.41, 8.203, 22.181], [6.503, 0.523, 18.018], [7.906, 4.204, 23.753], [0.852, 7.045, 18.576], [2.658, 0.108, 24.186], [6.105, 4.296, 20.185], [6.269, 2.002, 16.672], [4.262, 4.298, 18.406], [2.659, 6.794, 22.662], [9.654, 2.912, 24.128], [9.697, 1.824, 20.576], [5.971, 9.473, 19.527], [4.43, 2.964, 20.014], [0.94, 8.422, 20.022], [9.661, 8.164, 24.138], [7.864, 8.434, 20.042], [2.62, 7.04, 20.494], [7.382, 6.78, 15.086], [7.908, 5.679, 22.37], [9.657, 1.542, 22.657], [9.506, 5.88, 16.78], [9.659, 6.795, 22.663], [2.659, 5.352, 24.183], [0.885, 1.89, 18.53], [9.72, 9.582, 20.471], [9.596, 7.081, 20.475], [0.826, 4.522, 18.411], [2.659, 2.912, 24.12], [0.903, 2.952, 22.171], [9.659, 0.107, 24.19], [2.658, 1.541, 22.651], [7.907, 2.952, 22.168], [4.411, 1.468, 18.539], [9.657, 5.352, 24.183], [0.909, 5.677, 22.369], [2.87, 9.497, 19.822], [0.908, 8.202, 22.181], [9.753, 0.529, 19.043], [0.908, 9.459, 23.764], [6.158, 6.794, 22.661], [6.156, 2.91, 24.122], [2.514, 0.607, 18.656], [9.617, 4.307, 20.303], [8.114, 1.729, 18.557], [4.409, 5.677, 22.364], [2.658, 8.164, 24.135], [7.801, 7.054, 18.532], [8.284, 9.727, 18.492], [3.012, 1.269, 11.789], [6.914, 9.986, 16.413], [8.658, 3.493, 15.381], [2.034, 9.284, 11.415], [2.617, 5.706, 16.574], [8.911, 8.409, 16.484], [0.453, 3.675, 16.023], [7.783, 1.188, 14.702], [1.35, 0.154, 15.349], [8.991, 9.3, 14.364], [7.807, 5.03, 16.166], [7.923, 4.506, 18.391], [2.927, 7.236, 13.502], [4.479, 3.157, 16.087], [1.851, 6.814, 15.087], [9.723, 9.25, 11.915], [6.198, 1.823, 20.5], [1.124, 8.664, 15.487], [2.314, 7.349, 11.666], [2.775, 0.536, 16.657]]}, "run_times": ["melt and quench of 2 cells with the learned potential PET-MAD, 64 runs (166 atoms): 2,729 to 7,114 s each on 4 vCPUs (AMD EPYC, Intel Xeon).", "r²SCAN relaxation, 127 runs (166 atoms): 375 to 3,554 s each on 16 vCPUs (AMD EPYC, Intel Xeon).", "HSE06 single point, 3 runs (166 atoms): 745 to 1,917 s each on 16 vCPUs (AMD EPYC, Intel Xeon)."]}